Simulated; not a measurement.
{"formula": "CsK2Mn(PO4)2", "space_group": "C2/m", "property": "band gap", "method": {"name": "HSE06, without phonons or spin–orbit coupling", "program": "dft", "known_error": "In our tests on 44 magnetic insulators of 3d metals, HSE06 missed the measured gap, mostly an edge of absorption, by 0.7 eV on average, and was usually too wide."}, "notes": ["Whether the gap is direct is judged in the zone of the magnetic cell, which is twice as large as the crystal's primitive cell and folds its bands.", "Excitations within a partly filled d shell can absorb light far below this gap.", "The remaining notes are on the crystal's structure and ground state.", "r²SCAN+U can choose the wrong magnetic order, or give one to a crystal that really has none."], "values": {"band_gap_eV": 3.47, "gap_type": "indirect, but nearly direct", "least_direct_gap_eV": 3.49, "sizes_of_the_largest_moments_within_atomic_spheres_μB": {"Mn": 3.39}}, "structure": {"cell": {"a": 9.59, "b": 5.258, "c": 7.948, "beta": 91.5}, "sites": [["Cs", "2a", 0, 0, 0], ["K", "4i", 0.3124, 0, 0.752], ["Mn", "2c", 0, 0, 0.5], ["P", "4i", 0.3532, 0, 0.2995], ["O", "4i", 0.2212, 0, 0.4012], ["O", "4i", 0.3233, 0, 0.1106], ["O", "8j", 0.0552, 0.2589, 0.6617]], "relaxed_in": "r²SCAN+U (U = 1.7 eV on Mn)", "starting_structure": "a calculated one from the Open Quantum Materials Database"}, "ground_state": {"method": "r²SCAN+U", "program": "dft", "energy_above_hull_meV_per_atom": 0, "band_gap_eV": 2.0, "magnetic_order": "antiferromagnetic"}, "run_times": {"this_property": ["HSE06 single point with band energies (28 atoms, 24 k-points, bands at 5 k-points, spin-polarised): 1.7 min on 16 vCPUs (Intel Xeon)."]}}